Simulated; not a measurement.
{"formula": "AgZnF3", "space_group": "Pm-3m", "property": "thermal expansion", "method": {"name": "harmonic phonons by finite displacements in r²SCAN", "program": "Our DFT code for the forces and phonopy 4.13 for the interpolation, with our own scripts for the force constants and sums", "known_error": "In our tests of r²SCAN, 11 of 136 crystals with a measured structure had an imaginary mode, and in 7 crystals whose lowest mode was at 20i to 73i cm⁻¹, VASP's lay within 9 cm⁻¹ of it."}, "notes": ["The remaining notes are on the crystal's structure and ground state.", "A real form can lie above another if it is made at high pressure or temperature. DFT can also misrank two forms, as r²SCAN puts rutile above anatase, and hcp Co above bcc.", "r²SCAN puts Cu's and Ag's filled d levels too high, so such a compound's gap is typically 1 to 2 eV too narrow, and can close."], "caution": "Some of these results are doubtful; see the notes after them.", "structure": {"cell": {"a": 3.984}, "sites": [["Ag", "1a", 0, 0, 0], ["Zn", "1b", 0.5, 0.5, 0.5], ["F", "3c", 0, 0.5, 0.5]], "relaxed_in": "r²SCAN", "starting_structure": "a calculated one from the Materials Project"}, "values": {"mean_linear_expansion_at_300_K_1e-6_per_K": null}, "ground_state": {"method": "r²SCAN", "program": "our DFT code", "energy_above_hull_meV_per_atom": 33, "magnetic_order": "none"}, "notes_on_the_results": {"notes": ["No expansion was calculated, since the quasi-harmonic approximation needs every phonon to be real.", "There are imaginary modes at 4 of the 6 wavevectors that were calculated. The lowest calculated mode is 135i cm⁻¹ at R. It has 100% of its kinetic energy on F. F moves furthest. So the crystal would distort at 0 K, unless zero-point motion prevents it. Heat can make such a structure stable, which harmonic phonons can't show.", "The remaining notes are on the crystal's structure and ground state.", "The crystal lies 33 meV per atom above another structure of this formula, one built by analogy in space group R-3c."]}, "run_times": {"this_property": ["Our DFT code, r²SCAN single point, 5 runs (5 atoms, 8×8×8 k-mesh): 8 to 19 s each on 4 vCPUs (AMD EPYC), summing to 80 s.", "Our DFT code, r²SCAN single point, 11 runs: from 10 s to 20 s (both of those: 20 atoms, 128 k-points) on 16 vCPUs (AMD EPYC), summing to 2.5 min.", "Our DFT code, r²SCAN DFPT permittivity and Born charges with their ground state (5 atoms, 256 k-points, further k-points of its own for the field's response): 11 s on 4 vCPUs (AMD EPYC).", "phonopy, phonon spectrum and thermal properties from given force constants (5 atoms): 2 s on 4 vCPUs (AMD EPYC).", "phonopy, phonon density of states from given force constants (5 atoms): 2 s on 4 vCPUs (AMD EPYC).", "Together these used 47 vCPU-minutes."]}}